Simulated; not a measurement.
{"formula": "Na2ZnU2(C2O4)6·4H2O", "space_group": "P-1", "property": "Bader charges", "method": {"name": "r²SCAN+U (U = 1 eV on uranium), with Bader's analysis of the density", "program": "our DFT code", "known_error": "In our tests on over 100 crystals, our DFT code's and VASP's mean charges of an element differed by 0.01 e in the median, and by about 0.3 e at most, in perchlorates, where our DFT code's match a calculation with all the electrons."}, "notes": ["A Bader charge is not an oxidation state: in a salt it's usually smaller, and in an alloy it also counts how the atoms share the space.", "Our own script averages the atoms' charges, and gives any maximum of the density on a bond between two like atoms of a non-metal or metalloid to those atoms.", "The values leave out spin–orbit coupling.", "The remaining notes are on the crystal's structure and ground state.", "The ground state's moments on uranium are the spins alone, without the orbital moments that spin–orbit coupling brings. The real moments on uranium, and their order, may be quite different, or they may vanish.", "In our tests on UO₂, CeO₂ and CeF₃, the gap in r²SCAN+U was about 1 to 3 eV too narrow (against the measured gaps in Chen and Kaltsoyannis, J. Phys. Chem. C 126, 11426, 2022; Lukens et al., Chemical Science, 2023; and Itoh et al., Journal of Luminescence, 2009).", "With spin–orbit coupling a gap in r²SCAN+U is usually too narrow, so it needn't be nearer the real one than the gap without.", "r²SCAN+U can choose the wrong magnetic order, or give one to a crystal that really has none."], "caution": "The crystal's structure or ground state is in some doubt; see the notes after the results.", "structure": {"cell": {"a": 6.456, "b": 7.834, "c": 12.825, "alpha": 76.09, "beta": 85.01, "gamma": 68.29}, "sites": [["Na", "2i", 0.2531, 0.8319, 0.2889], ["Zn", "1a", 0, 0, 0], ["U", "2i", 0.2635, 0.3349, 0.3026], ["H", "2i", 0.1547, 0.1967, 0.8302], ["H", "2i", 0.2514, 0.9865, 0.8184], ["H", "2i", 0.3174, 0.054, 0.0986], ["H", "2i", 0.4178, 0.8497, 0.076], ["C", "2i", 0.0251, 0.5907, 0.4786], ["C", "2i", 0.1889, 0.7567, 0.727], ["C", "2i", 0.195, 0.5917, 0.0588], ["C", "2i", 0.2835, 0.5499, 0.7202], ["C", "2i", 0.3065, 0.3887, 0.0416], ["C", "2i", 0.4729, 0.9307, 0.4752], ["O", "2i", 0.0188, 0.1651, 0.2717], ["O", "2i", 0.0428, 0.2857, 0.4679], ["O", "2i", 0.1327, 0.5993, 0.3921], ["O", "2i", 0.1329, 0.7267, 0.9799], ["O", "2i", 0.1467, 0.4703, 0.7237], ["O", "2i", 0.1747, 0.6023, 0.1563], ["O", "2i", 0.2039, 0.0669, 0.8705], ["O", "2i", 0.2836, 0.941, 0.1009], ["O", "2i", 0.3261, 0.2627, 0.1292], ["O", "2i", 0.3284, 0.8319, 0.7316], ["O", "2i", 0.3666, 0.3602, 0.952], ["O", "2i", 0.388, 0.9958, 0.3824], ["O", "2i", 0.485, 0.233, 0.4705], ["O", "2i", 0.4912, 0.4777, 0.712]], "relaxed_in": "r²SCAN+U (U = 1 eV on uranium)", "starting_structure": "a measured one from the Crystallography Open Database"}, "values": {"mean_charges_e": {"Na": 0.91, "Zn": 1.45, "U": 2.81, "H": 0.64, "C": 1.76, "O": -1.25}, "mean_basin_volumes_Å3": {"Na": 9.4, "Zn": 9.0, "U": 15.7, "H": 1.8, "C": 4.9, "O": 15.6}}, "ground_state": {"method": "r²SCAN+U", "program": "our DFT code", "energy_above_hull_meV_per_atom": 46, "magnetic_order": "antiferromagnetic", "kind_of_order_is_decided_in_this_method": false}, "notes_on_the_results": {"notes": ["The basins leave out 3% of the cell, where the density is under 0.001 electrons per bohr³.", "The remaining notes are on the crystal's structure and ground state.", "The magnetic order is undecided, since the lowest states are too close to rank with confidence.", "The gap depends on the order: in r²SCAN+U and on the same k-points, another state, with a net moment of 4.0 μB per formula unit, has a gap that is 0.05 eV narrower.", "The ground state's band edges weren't searched for again with spin–orbit coupling, so its gap with that may be too wide."]}, "run_times": {"this_property": ["Our DFT code, r²SCAN+U single point with Bader charges (53 atoms, 90 k-points, spin-polarised): 7.5 min on 16 vCPUs (AMD EPYC)."]}}